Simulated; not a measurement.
{"formula": "C4H8CdF4MoN2O4", "space_group": "P3_221", "property": "refractive index and optical absorption", "method": {"name": "r²SCAN+rVV10 by independent particles, moved to HSE06's gap, without excitons, local fields, phonons or spin–orbit coupling", "program": "dft", "known_error": "In our tests on 54 crystals with direct gaps over 1.2 eV, it missed the refractive index measured below the gap by 3% on average, while Abbe numbers were about a quarter too high, and absorption near the edge was often only half the measured."}, "notes": ["The onsets share the error of HSE06's gap. In our tests on 35 oxides of early transition metals to which it gave over 4 eV, HSE06's gap was always wider than the measured one, mostly an edge of absorption, by 1.0 eV on average.", "The remaining notes are on the crystal's structure and ground state.", "The gap in r²SCAN+rVV10 is typically 20 to 30% too narrow, by our tests."], "values": {"refractive_index_at_long_wavelengths": 1.7, "electronic_permittivity": 2.9, "refractive_index_at_589_nm": 1.73, "refractive_index_at_589_nm_by_polarisation": {"across c": 1.75, "along c": 1.71}, "birefringence_at_long_wavelengths": 0.035, "birefringence_at_589_nm": 0.035, "abbe_number": 32, "onset_of_direct_absorption_at_1_per_μm_eV": 4.7, "onset_above_band_gap_eV": 0.26, "onset_of_direct_absorption_at_10_per_μm_eV": 5.38, "direct_absorption_at_589_nm_per_μm": 0, "efficiency_of_an_ideal_solar_cell_0.5_μm_thick_by_direct_absorption_percent": 0.0}, "structure": {"cell": {"a": 7.394, "c": 15.803}, "sites": [["N", "3a", 0.05, 0, "2/3"], ["N", "3a", 0.4235, 0, "2/3"], ["H", "6c", 0.0155, 0.3735, 0.5792], ["H", "6c", -0.026, 0.8125, 0.5595], ["H", "6c", 0.1953, 0.5042, 0.2292], ["H", "6c", 0.19, 0.5751, 0.0689], ["Cd", "3a", 0.7376, 0, "2/3"], ["Mo", "3b", 0.497, 0, "1/6"], ["C", "6c", 0.1048, 0.1954, 0.2745], ["C", "6c", 0.1075, 0.3843, 0.2755], ["O", "6c", 0.1362, 0.428, 0.0811], ["O", "6c", 0.1789, 0.7297, 0.8775], ["F", "6c", 0.1714, 0.3625, 0.878], ["F", "6c", 0.1553, 0.5244, 0.7319]], "relaxed_in": "r²SCAN+rVV10", "starting_structure": "a measured one from the Crystallography Open Database"}, "ground_state": {"method": "r²SCAN+rVV10", "program": "dft", "energy_above_hull_meV_per_atom": 148, "magnetic_order": "none"}, "notes_on_the_results": {"notes": ["Every transition is moved up by 1.24 eV, which makes the least direct gap 4.44 eV, as in HSE06. That is also its band gap, to within 0.02 eV.", "The transition across r²SCAN+rVV10's least direct gap, at Γ, is weak: its Kane energy 2|p|²/m is 0.02 eV, as a mean over polarisations (0.00 across c and 0.04 along c). That is summed over the 3 transitions within about 0.03 eV of the lowest. The first transition at that point whose mean Kane energy is 1 eV or more lies 1.03 eV higher.", "The polarisations' onsets lie close together: their spread, from where one reaches 1 per μm to where all do, is 0.05 eV.", "Up to 11 eV, the mean ε₂, smoothed by 0.1 eV, has 5 peaks, of which the lowest in energy and the most prominent are 3.3 at 5.5 eV, 3.9 at 6.7 eV, 3.3 at 7.5 eV and 2.1 at 9.6 eV."]}, "run_times": {"this_property": ["HSE06 single point with band energies (72 atoms, 9 k-points, bands at 4 k-points): 2.1 min on 16 vCPUs (AMD EPYC).", "r²SCAN+rVV10 single point with independent-particle optics (72 atoms, 36 k-points, 373 bands, k·p interpolation between the k-points): 65 s on 16 vCPUs (AMD EPYC).", "r²SCAN+rVV10 single point with independent-particle optics (72 atoms, 36 k-points, 1 k-point for the optics, 117 empty bands): 46 s on 16 vCPUs (AMD EPYC).", "Together these used 63 vCPU-minutes."]}}